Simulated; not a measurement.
{"formula": "Rb2Ag4S3", "space_group": "C2/m", "property": "point defect", "of": {"defect": "Yb on Ag's site", "site_is_one_of": [["Ag", "4i", 0.0841, 0, 0.5833], ["Ag", "4i", 0.0873, 0, 0.0079], ["Ag", "4i", 0.4813, 0, 0.8688], ["Ag", "4i", 0.4882, 0, 0.6258]]}, "method": {"name": "r²SCAN supercell at one k-point, searched from several starting structures in PBEsol, corrected for its size, and set against HSE06's band edges", "program": "VASP 6.6.1, with our DFT code for the band edges and the permittivity, and pydefect 0.10.1 for the correction", "known_error": "Levels of a 4f shell weren't checked against measurement, but in r²SCAN Eu's lay 1.1 and 2.9 eV nearer the valence band, in two crystals, than an empirical model of spectra puts them; formation energies were 0.5 eV off for Schottky and Frenkel pairs, nearly all in halides, and a like calculation of neutral oxygen vacancies was 0.8 eV off."}, "notes": ["Only the nearest neighbours are listed, so longer bonds may be left out.", "The remaining notes are on the crystal's structure and ground state.", "r²SCAN puts Cu's and Ag's filled d levels too high, so such a compound's gap is typically 0.6 to 1.1 eV too narrow, and can close."], "caution": "Some of these results are doubtful; see the notes after them.", "values": {"stable_charges": null, "transition_levels": null, "formation_energy_with_fermi_level_at_valence_band_top_eV": null, "formation_energy_with_fermi_level_in_mid_gap_eV": null}, "structure": {"cell": {"a": 18.093, "b": 4.3, "c": 11.851, "beta": 108.39}, "sites": [["Rb", "4i", 0.1688, 0, 0.3407], ["Rb", "4i", 0.3113, 0, 0.1581], ["Ag", "4i", 0.0841, 0, 0.5833], ["Ag", "4i", 0.0873, 0, 0.0079], ["Ag", "4i", 0.4813, 0, 0.8688], ["Ag", "4i", 0.4882, 0, 0.6258], ["S", "4i", 0.0324, 0, 0.7742], ["S", "4i", 0.347, 0, 0.8929], ["S", "4i", 0.3614, 0, 0.4596]], "relaxed_in": "r²SCAN", "starting_structure": "a calculated one from the Materials Project"}, "ground_state": {"method": "r²SCAN", "program": "our DFT code", "energy_above_hull_meV_per_atom": 1, "magnetic_order": "none"}, "notes_on_the_results": {"notes": ["Charges from +2 to −1 were calculated, in a supercell of 54 atoms whose images lie 11.1 Å apart. There, at one mean-value k-point, away from Γ, VASP relaxed 16 defect structures with PBEsol, and then, with r²SCAN, the best at each charge that the defect held. A relaxation stops, often at its first step in the second functional, once it is predicted to gain under 4 meV more in the first or 8 meV in the second, and that gain is counted. One that runs out of steps may have up to 50 meV left. The size correction (after Kumagai and Oba) uses a static permittivity of 8 to 22 by axis, from our DFT code's perturbation theory with r²SCAN. That functional gives this crystal a direct gap of only 0.44 eV, so the permittivity is a rough one, from a coarse k-mesh that avoids the points of high symmetry. Of the four sites that Ag has, only three were calculated.", "The band edges are HSE06's, by our DFT code, 0.9 eV apart. Aligned by the mean electrostatic potential, HSE06's valence-band top lies 0.42 eV below r²SCAN's, and its conduction-band bottom 0.10 eV above r²SCAN's, whose gap is 0.42 eV with the supercell's settings. Unless it is said below, a deep level stays put while those edges move, so its depth changes by that edge's shift.", "The defect's levels aren't settled, since at a charge of +2, 0 and −1 a run didn't finish or didn't settle.", "The study goes on without counting those runs of the defect, so none of the numbers below is settled. That leaves no calculated state at a charge of +2, 0 and −1, though one there may be stable. It may lie far lower, so any formation energy below may be far too high, and any charge beyond those that were calculated is a guess. As the Fermi level rises through the gap, the defect's charge goes from +1 to 0. (+1/0) isn't settled: at a charge of 0, a state that holds its electron may be missing. It isn't known whether the defect can turn negative.", "At a charge of +1, it has 4 S at 2.63 to 2.75 Å and 4 Ag at 3.07 to 3.15 Å, where Ag had 3 S at 2.53 to 2.72 Å and 6 Ag at 2.92 to 3.07 Å (of which 2 Ag are now 3.30 Å away), and lies 0.4 Å off the site.", "Formation energy, not settled: 1.36 eV with the Fermi level in mid-gap (0.89 eV at the valence-band top and 1.81 eV or less at the conduction-band bottom), under the conditions of growth that favour the defect most, with chemical potentials, counted from the elements at 0 K, of −4.75 eV for Yb and 0.00 eV for Ag, in equilibrium with elemental Ag, solid RbAg₅S₃ from the Materials Project and solid RbYb₂S₃ (structure by analogy). These energies put the crystal 1 meV per atom above its competing phases of other formulas, which is within the functional's error, so it is taken as level with them, which narrows the chemical potentials' range or fixes them.", "At a charge of +2, +1, 0 and −1 at least one starting structure didn't settle, or rearranged the whole cell, and is left out. It didn't settle on every site, so a lower one may have been missed. Where Yb has a partly filled d or f shell, its levels are less sure, since r²SCAN misplaces such a shell. Spin–orbit coupling is left out, though it is strong in the f shell of Yb. Not every starting structure settled in the search for a distortion that traps an electron at a charge of +1, so a lower state at a charge of 0 may have been missed.", "These further numbers aren't settled. With a calculated band mass of 0.31 free-electron masses, a hydrogen-like model would bind the electron at a charge of 0 by roughly 0.022 eV."]}, "run_times": {"this_property": ["Our DFT code, r²SCAN single point (18 atoms, 24 k-points): 15 s on 4 vCPUs (AMD EPYC).", "Our DFT code, HSE06 single point, 2 runs (18 atoms, 60 k-points): 3.3 to 4.1 min each on 32 vCPUs (AMD EPYC).", "Our DFT code, r²SCAN single point with band energies (18 atoms, 60 k-points, bands at 4 k-points): 25 s on 4 vCPUs (AMD EPYC).", "Our DFT code, r²SCAN DFPT permittivity and Born charges with their ground state (18 atoms, 25 k-points): 4.7 min on 16 vCPUs (AMD EPYC).", "Our DFT code, r²SCAN DFPT Γ-point phonons with their ground state (18 atoms, 25 k-points): 23 min on 16 vCPUs (AMD EPYC).", "pydefect, finite-size charge corrections, 3 runs: 2 s each on 4 vCPUs, summing to 6 s.", "Its runs, timed or not, include those on the perfect crystal, and any on an element, but not those behind its hull of competing phases."]}}